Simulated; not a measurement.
{"formula": "Al3CrO6", "space_group": "Pc", "property": "refractive index and optical absorption", "method": {"name": "r²SCAN+U by independent particles, moved to HSE06's gap, without excitons, local fields, phonons or spin–orbit coupling", "program": "dft", "known_error": "We have no test on magnets, and in our tests on 54 other crystals with direct gaps over 1.2 eV, it missed the refractive index measured below the gap by 3% on average."}, "notes": ["In a magnet one shift for all transitions is crude, and those within an ion's own shell, which colour many such crystals, are missing.", "The onsets share the error of HSE06's gap. In our tests on 44 magnetic insulators of 3d metals, HSE06 missed the measured gap, mostly an edge of absorption, by 0.7 eV on average, and was usually too wide.", "The remaining notes are on the crystal's structure and ground state.", "In our tests on oxides, the gap in r²SCAN with a U missed measured ones by 0.5 eV on average, and was about as often too wide as too narrow.", "r²SCAN+U can choose the wrong magnetic order, or give one to a crystal that really has none."], "structure": {"cell": {"a": 5.186, "b": 4.821, "c": 7.096, "beta": 95.73}, "sites": [["Al", "2a", 0, 0.0016, 0], ["Al", "2a", 0.09, 0.4976, 0.7058], ["Al", "2a", 0.4932, 0.4983, 0.5025], ["Cr", "2a", 0.595, 0.0019, 0.2031], ["O", "2a", 0.141, 0.3429, 0.9496], ["O", "2a", 0.2842, 0.1994, 0.5972], ["O", "2a", 0.442, 0.3623, 0.2573], ["O", "2a", 0.6478, 0.1643, 0.9551], ["O", "2a", 0.7945, 0.3099, 0.599], ["O", "2a", 0.9555, 0.154, 0.2581]], "relaxed_in": "r²SCAN+U (U = 1 eV on Cr)", "starting_structure": "a calculated one from the Materials Project"}, "values": {"refractive_index_at_long_wavelengths": 1.84, "electronic_permittivity": 3.37, "refractive_index_at_589_nm": 1.86, "refractive_index_at_589_nm_by_polarisation": {"along a": 1.85, "along b": 1.85, "perpendicular to the ab plane": 1.87}, "birefringence_at_long_wavelengths": 0.02, "birefringence_at_589_nm": 0.024, "abbe_number": 54, "onset_of_direct_absorption_at_1_per_μm_eV": 5.42, "onset_above_band_gap_eV": 0.13, "onset_of_direct_absorption_at_10_per_μm_eV": 5.46, "direct_absorption_at_589_nm_per_μm": 0, "efficiency_of_an_ideal_solar_cell_0.5_μm_thick_by_direct_absorption_percent": 0.0}, "ground_state": {"method": "r²SCAN+U", "program": "dft", "energy_above_hull_meV_per_atom": 17, "magnetic_order": "antiferromagnetic"}, "notes_on_the_results": {"notes": ["Every transition is moved up by 1.58 eV, which makes the least direct gap 5.30 eV, as in HSE06. That is also its band gap, to within 0.02 eV.", "The transition across r²SCAN+U's least direct gap is forbidden or nearly so: its Kane energy 2|p|²/m is under 0.01 eV. The first transition at that point whose mean Kane energy is 1 eV or more lies 2.27 eV higher.", "Some polarisation reaches 1 per μm at 5.40 eV, and at 5.64 eV all of them do, a spread of 0.24 eV. The first polarisation lies perpendicular to the ab plane and the last perpendicular to the bc plane, 84° apart.", "Up to 12 eV, the mean ε₂, smoothed, has peaks of 0.73 at 5.6 eV, 0.49 at 6.3 eV and 3.3 at 8.6 eV."]}, "run_times": {"this_property": ["HSE06 single point with band energies (40 atoms, 18 k-points, bands at 5 k-points, spin-polarised): 1.8 min on 16 vCPUs (AMD EPYC).", "r²SCAN+U single point with independent-particle optics, 2 runs (40 atoms, 112 k-points, spin-polarised): 64 s (1 k-point for the optics, 79 empty bands) and 41 min (111 empty bands) on 16 vCPUs (AMD EPYC).", "Together these used 12 vCPU-hours."]}}